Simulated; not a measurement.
{"formula": "Sc4GeSiN", "space_group": "Cmcm", "property": "plasma frequency and Fermi velocity", "method": {"name": "r²SCAN", "program": "The DFT code and BoltzTraP2 26.3.1", "known_error": "In our tests on 28 metals, its plasma frequencies missed the measured ones by 13% in the median and were mostly too high, most of all in the magnets Fe and FeSn, at 1.7 and 2.6 times the measured."}, "notes": ["BoltzTraP2 interpolated the bands from 980 irreducible k-points. The sums over the Fermi surface are at 300 K, without spin–orbit coupling. The plasma frequency is Drude's, unscreened. All electrons are taken to have one mean free path λ, which isn't calculated. Correlations that make electrons heavier are left out.", "These are the figures of the magnetic order that is given, and can change much with that order."], "caution": "The crystal's structure or ground state is in some doubt; see the notes after the results.", "values": {"plasma_frequency_eV": 2.16, "rms_fermi_velocity_1e5_m_per_s": 2.14, "resistivity_times_mean_free_path_1e-16_ohm_m2": 25.5, "lowest_plasma_frequency_eV": 1.96, "highest_plasma_frequency_eV": 2.26, "resistivity_times_mean_free_path_along_best_axis_1e-16_ohm_m2": 23.1, "resistivity_times_mean_free_path_along_worst_axis_1e-16_ohm_m2": 30.1, "spin_polarisation_of_current_percent": 24}, "structure": {"cell": {"a": 5.976, "b": 14.241, "c": 5.975}, "sites": [["Sc", "4c", 0, 0.0845, 0.25], ["Sc", "4c", 0, 0.4144, 0.25], ["Sc", "8d", 0.25, 0.25, 0], ["Ge", "4c", 0, 0.6093, 0.25], ["Si", "4c", 0, 0.8894, 0.25], ["N", "4c", 0, 0.2509, 0.25]], "relaxed_in": "r²SCAN", "starting_structure": "a calculated one from the Alexandria database"}, "ground_state": {"method": "r²SCAN", "program": "dft", "energy_above_hull_meV_per_atom": 83, "magnetic_order": "ferromagnetic", "kind_of_order_is_decided_in_this_method": false}, "notes_on_the_results": {"notes": ["The plasma frequency is 2.26 eV along c, 2.23 along a and 1.96 along b, with a root mean square of 2.16.", "The resistivity times λ is 23.1 × 10⁻¹⁶ Ω m² along c, 24.3 along a and 30.1 along b, with a harmonic mean of 25.5.", "The mean plasma frequency is 1.70 eV for the majority spin and 1.33 eV for the minority spin, which add in squares. In these sums the two spins have 0.55 and 0.16 states per eV and atom, with root-mean-square velocities of 1.91 and 2.76 × 10⁵ m/s. With one relaxation time, the current's spin polarisation is 24%, in favour of the majority spin.", "The remaining notes are on the crystal's structure and ground state.", "The magnetic order is undecided, since the lowest states are too close to rank with confidence. DFT often gives a metal weak moments that the real one lacks, so this one's may not be real."]}, "run_times": {"this_property": ["r²SCAN single point with band energies, 8 runs (14 atoms, 420 k-points, spin-polarised): from 21 s (bands at 62 k-points) to 1.9 min (bands at 320 k-points) on 16 vCPUs, summing to 8.7 min.", "BoltzTraP2, band interpolation and Boltzmann transport, 4 runs (14 atoms, 20 bands): from 4 s (62 irreducible k-points) to 9 s (980 irreducible k-points) on 4 vCPUs (AMD EPYC), summing to 22 s.", "Together these used 2.3 vCPU-hours."]}}